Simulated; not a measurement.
{"formula": "Ta6Co16Si7", "space_group": "Fm-3m", "property": "surface energy and work function", "of": {"face": "(1 0 0)", "terminations": ["4 Si, with Ta at 0.52 Å beneath it as cut", "Ta, with 4 Co at 0.36 Å beneath it as cut"]}, "method": {"name": "r²SCAN on a slab", "program": "dft", "known_error": "In our r²SCAN tests on four faces of Fe and Ni, work functions were 0.25 to 1.0 eV too low, and Fe's mean surface energy matched measurement; other magnets' are untested."}, "notes": ["The slab was started in the crystal's magnetic order, and no other was tried at the face.", "The surface stress is rough: in our test on one face of a metal, it went from 0.8 to 1.9 N/m with the mesh and the thickness.", "The moments are sizes, for each element's outermost atoms, however deep those lie. Each is within a sphere whose radius is about 0.4 of its atom's shortest bond, so a change in that bond at the face changes the value by that alone.", "The cut breaks 25.9 Co–Co (2.49 to 2.50 Å), 25.9 Co–Si (2.27 to 2.45 Å), 12.9 Ta–Co (2.72 Å) and 12.9 Ta–Si (2.83 Å) bonds per nm², for the two new faces together.", "The slab's two sides differ, so its energy and stress are their means, and any pair of numbers is in the order of the terminations.", "The slab is bare and stoichiometric. A learned potential (PET-OMat) chose its cut and starting positions, from which r²SCAN relaxed it, with its middle held. A reconstruction may have been missed, and no other thickness was tried.", "The values leave out spin–orbit coupling.", "The remaining notes are on the crystal's structure and ground state.", "r²SCAN can give a metal moments that are too large, or that the real one lacks, and can choose the wrong order."], "caution": "The crystal's structure or ground state is in some doubt; see the notes after the results.", "structure": {"cell": {"a": 11.122}, "sites": [["Ta", "24e", 0.2968, 0, 0], ["Co", "32f", 0.1183, 0.1183, 0.1183], ["Co", "32f", 0.3295, 0.3295, 0.3295], ["Si", "4a", 0, 0, 0], ["Si", "24d", 0, 0.25, 0.25]], "relaxed_in": "r²SCAN", "starting_structure": "a calculated one from the Materials Project", "slab": {"atoms": 58, "thickness_A": 11.1, "surface_cell": {"a": 7.86, "b": 7.86, "gamma": 90.0}}}, "values": {"mean_surface_energy_J_per_m2": 3.03, "work_function_eV": [4.54, 4.46], "mean_tensile_surface_stress_averaged_over_directions_N_per_m": 1.8, "outer_atoms_move_out_from_slab_middle_A": [{"Si": -0.2}, {"Ta": -0.44}], "moment_within_spheres_of_topmost_atoms_μB": [{"Co": 1.04}, {"Co": 1.29}], "their_moment_within_spheres_in_the_crystal_μB": [{"Co": 1.11}, {"Co": 1.11}]}, "ground_state": {"method": "r²SCAN", "program": "dft", "energy_above_hull_meV_per_atom": 0, "magnetic_order": "antiferromagnetic", "kind_of_order_is_decided_in_this_method": false}, "notes_on_the_results": {"notes": ["Another cut of this face gives 2.98 J/m².", "The remaining notes are on the crystal's structure and ground state.", "The magnetic order is undecided, since the lowest states are too close to rank with confidence."]}, "run_times": {"this_property": ["The learned potential PET-OMat, first guess at the structure, which DFT may not use (29 atoms): 8 s on 4 vCPUs (AMD EPYC).", "The learned potential PET-OMat, screening and relaxations of candidate slabs, 3 runs (at most 96 atoms): from 52 s (1 face) to 75 s (3 faces) on 16 vCPUs (AMD EPYC), summing to 3.0 min.", "r²SCAN relaxation in a fixed cell (87 atoms, 20 k-points, spin-polarised, cell with vacuum, 6 steps): 26 s on one H100 GPU.", "r²SCAN relaxation in a fixed cell, 4 runs (58 atoms, 25 k-points, spin-polarised, cell with vacuum): from 4.8 min (7 steps) to 6.8 min (6 steps) on 16 vCPUs (Intel Xeon), summing to 23 min.", "r²SCAN single point (87 atoms, 35 k-points, spin-polarised, cell with vacuum): 14 s on one H100 GPU.", "r²SCAN single point, 6 runs (spin-polarised): from 2.5 min (58 atoms, 49 k-points, cell with vacuum) to 6.8 min (29 atoms, 588 k-points) on 16 vCPUs, summing to 27 min.", "r²SCAN single point (58 atoms, 49 k-points, spin-polarised, cell with vacuum): 7.6 min on 4 vCPUs (Intel Xeon 6975P-C).", "Together these used 15 vCPU-hours and 40 s of an H100.", "These runs were for 5 cuts of its faces together."]}}